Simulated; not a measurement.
{"formula": "AgHgS", "space_group": "C2/m", "property": "refractive index and optical absorption", "method": {"name": "r²SCAN+rVV10 by independent particles, moved to HSE06's gap, without excitons, local fields, phonons or spin–orbit coupling", "program": "dft", "known_error": "In our tests on 54 crystals with direct gaps over 1.2 eV, it missed the refractive index measured below the gap by 3% on average, while Abbe numbers were about a quarter too high, and absorption near the edge was often only half the measured."}, "notes": ["If p, d or f levels of Hg form a band edge, spin–orbit coupling mixes them, which can shrink the spread between polarisations.", "The onsets share the error of HSE06's gap. In our tests on 80 compounds of Cu or Ag, HSE06 missed the measured gap by 0.35 eV on average, and was usually too narrow.", "Coordinates of k are in the reciprocal axes of the conventional cell.", "The remaining notes are on the crystal's structure and ground state.", "r²SCAN+rVV10 puts Cu's and Ag's filled d levels too high, so such a compound's gap is typically 0.6 to 1.1 eV too narrow, and can close."], "caution": "Some of these results are doubtful; see the notes after them.", "structure": {"cell": {"a": 6.096, "b": 6.064, "c": 7.827, "beta": 107.19}, "sites": [["Ag", "4e", 0.25, 0.25, 0], ["Hg", "4i", 0.138, 0, 0.4019], ["S", "4i", 0.4214, 0, 0.2381]], "relaxed_in": "r²SCAN+rVV10", "starting_structure": "a calculated one from the Alexandria database"}, "values": {"refractive_index_at_long_wavelengths": 2.95, "electronic_permittivity": 8.72, "refractive_index_at_589_nm": 3.46, "refractive_index_at_589_nm_by_polarisation": {"at 47° from c": 3.0, "along b": 3.03, "at 30° from a": 4.21}, "birefringence_at_long_wavelengths": 0.709, "birefringence_at_589_nm": 1.214, "abbe_number": null, "onset_of_direct_absorption_at_1_per_μm_eV": 1.91, "onset_above_band_gap_eV": 0.2, "onset_of_direct_absorption_at_10_per_μm_eV": 2.56, "direct_absorption_at_589_nm_per_μm": 2.1, "efficiency_of_an_ideal_solar_cell_0.5_μm_thick_by_direct_absorption_percent": 20.6}, "ground_state": {"method": "r²SCAN+rVV10", "program": "dft", "energy_above_hull_meV_per_atom": 24, "magnetic_order": "none"}, "notes_on_the_results": {"notes": ["Every transition is moved up by 0.55 eV, which makes the least direct gap 1.90 eV, as in HSE06. The band gap in HSE06 is 1.71 eV, and without phonons nothing is absorbed between the two.", "The transition across r²SCAN+rVV10's least direct gap, at a point near k = (0.02, 0, 0.09), is allowed: its Kane energy 2|p|²/m is 1.71 eV, as a mean over polarisations.", "Some polarisation reaches 1 per μm at 1.90 eV, and at 2.30 eV all of them do, a spread of 0.39 eV. The first polarisation lies along b and the last at 34° from c, 90° apart.", "Up to 9 eV, the mean ε₂, smoothed by 0.1 eV, has a peak of 14 at 3.9 eV.", "Light of 589 nm lies above the direct gap, so the index there is the real part of a complex one, which we haven't tested and which can change fast with the wavelength. The mean index rises by 0.3400 from 656 to 486 nm, for an Abbe number of 7.2, which doesn't count, since the crystal absorbs at or near those wavelengths.", "Sunlight (AM1.5G) offers 22.1 mA/cm² above the band gap of 1.71 eV, of which a film 500 nm thick on a mirror, with no reflection at its front, absorbs 15.9 by direct transitions. With only the radiative loss of a perfect absorber with that gap, a film's efficiency would be 20.6%.", "Spin–orbit coupling, which is left out, narrows the band gap by 0.07 eV, but hardly changes the least direct one."]}, "run_times": {"this_property": ["HSE06 single point with band energies (6 atoms, 147 k-points, bands at 6 k-points): 26 s on 16 vCPUs (AMD EPYC).", "r²SCAN+rVV10 single point with independent-particle optics (6 atoms, 120 k-points, 60-point k-mesh for the optics, 72 bands, k·p interpolation between the k-points): 33 s on 4 vCPUs (AMD EPYC).", "r²SCAN+rVV10 single point with independent-particle optics (6 atoms, 120 k-points, 1 k-point for the optics, 10 empty bands): 20 s on 4 vCPUs (Intel Xeon).", "Together these used 10 vCPU-minutes."]}}